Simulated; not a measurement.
{"material": "amorphous Sb₂₀Si₁₉Se₃₉.₆S₂₁.₄", "family": "chalcogenide glasses", "design": {"Ge": 0, "As": 0, "Sb": 20, "Si": 19, "Ga": 0, "chalcogens": {"Se": 65, "S": 35}}, "nominal_atomic_percent": {"Sb": 20, "Si": 19, "Se": 39.65, "S": 21.35}, "method": "One small cell of this glass, which a learned potential quenched from the melt. r²SCAN-D3 in the DFT code relaxed the atoms without spin, in a cell whose volume the potential had set, and HSE06 was run on the result. A gap lies between a cell's highest filled and lowest empty levels at Γ. The gap without tail states leaves about four orbitals per hundred atoms out of each band. The formation energy is from the elements' crystals, with no correction. The quench is many orders of magnitude faster than any real melt's, and the glass has no hydrogen or pores, so a deposited film may be denser or lighter. This composition may crystallise or unmix when it is really melted. In tests r²SCAN-D3 lowered the potential's resting cells by 20 to 75 meV/atom, so the potential's structures are approximate. No glass with Sb and without Ge was compared with measurements. In such selenides this potential has given Sb four Se at 2.72 Å, where measured Ge–Ga–Sb–Se glasses have three at 2.58 Å, so this network may be its artefact.", "check_against_measurements": "None of these values has been checked against measurements.", "atoms_in_the_cell": {"S": 17, "Sb": 16, "Se": 32, "Si": 15}, "shows_crystalline_order": false, "formation_energy_ev_per_atom": -0.355, "r2scan_gap_ev": 0.523, "r2scan_gap_without_tail_states_ev": 2.067, "hse06_gap_ev": 0.818, "hse06_gap_without_tail_states_ev": 2.546, "relaxation": {"converged": true, "steps": 25, "energy_change_ev": -1.819, "largest_force_left_ev_per_angstrom": 0.046}, "structure_from_the_learned_potential": {"cubic_cell_side_angstrom": 13.594, "positions_angstrom": {"S": [[13.542, 12.345, 10.352], [7.84, 6.656, 9.256], [0.69, 0.109, 7.136], [1.121, 0.353, 13.23], [3.871, 2.102, 1.521], [12.024, 11.976, 0.156], [10.968, 6.296, 7.507], [5.768, 3.564, 4.147], [2.286, 10.542, 5.72], [8.096, 5.678, 2.542], [11.607, 0.637, 4.899], [11.846, 1.39, 1.681], [3.099, 11.55, 8.925], [4.189, 12.773, 11.841], [5.344, 10.514, 3.842], [11.955, 1.383, 11.804], [13.246, 7.033, 1.607]], "Sb": [[6.205, 5.062, 1.122], [4.023, 10.344, 0.77], [0.368, 11.023, 12.464], [6.763, 13.262, 1.154], [7.699, 2.044, 3.954], [7.841, 10.493, 11.813], [6.924, 8.585, 3.603], [1.64, 2.219, 2.56], [0.714, 2.467, 7.879], [9.431, 6.444, 0.607], [9.193, 11.846, 1.992], [0.972, 11.991, 3.458], [11.607, 8.262, 6.138], [11.185, 8.762, 10.087], [13.11, 9.9, 8.195], [4.692, 7.606, 1.788]], "Se": [[7.799, 13.189, 11.998], [9.05, 9.15, 6.936], [7.337, 6.182, 12.674], [2.84, 6.432, 0.093], [0.34, 3.937, 0.022], [3.279, 7.484, 3.972], [10.036, 11.017, 10.563], [3.426, 9.369, 11.945], [7.761, 5.587, 6.014], [11.75, 2.195, 8.242], [8.816, 11.801, 4.565], [6.317, 10.39, 9.72], [4.912, 8.869, 7.022], [2.76, 1.509, 4.799], [1.58, 10.179, 1.707], [5.662, 2.511, 11.65], [5.925, 0.078, 3.92], [10.462, 7.479, 3.861], [12.364, 10.719, 4.137], [1.72, 2.035, 10.238], [0.158, 6.945, 5.161], [8.104, 9.525, 1.493], [1.968, 4.679, 3.312], [11.789, 4.155, 3.382], [5.795, 0.464, 8.805], [10.913, 12.159, 7.486], [10.311, 4.095, 13.385], [12.799, 8.676, 12.092], [5.086, 4.264, 8.337], [8.399, 3.13, 8.952], [1.54, 8.281, 8.561], [7.888, 1.972, 1.387]], "Si": [[6.224, 2.614, 9.43], [1.218, 5.575, 1.379], [4.59, 1.913, 3.519], [4.312, 10.99, 10.624], [5.812, 0.309, 11.083], [3.964, 9.391, 5.008], [10.964, 12.214, 5.166], [12.384, 6.374, 3.458], [11.988, 3.511, 1.194], [12.593, 0.394, 13.584], [8.949, 6.976, 7.439], [2.959, 9.814, 7.682], [0.284, 0.63, 11.236], [7.248, 4.928, 8.154], [12.196, 0.388, 6.94]]}}, "structure_relaxed_by_dft": {"cubic_cell_side_angstrom": 13.594, "positions_angstrom": {"S": [[0.094, 12.538, 10.042], [7.818, 6.795, 9.414], [0.767, 0.363, 7.149], [0.972, 0.622, 12.974], [3.766, 1.343, 1.696], [12.105, 12.006, 13.514], [10.838, 6.109, 7.664], [5.397, 3.659, 4.061], [2.346, 10.271, 6.218], [7.821, 5.489, 2.644], [11.997, 0.803, 4.593], [11.532, 1.442, 1.33], [3.073, 11.011, 9.331], [4.29, 12.556, 11.986], [5.405, 10.488, 4.555], [11.787, 1.422, 11.453], [13.589, 7.031, 1.678]], "Sb": [[5.035, 5.166, 1.063], [4.254, 10.289, 0.936], [0.524, 11.267, 12.236], [6.71, 13.39, 1.562], [7.768, 3.08, 3.551], [8.145, 10.749, 11.659], [7.156, 8.819, 3.891], [1.484, 1.449, 2.734], [0.797, 2.77, 7.678], [8.846, 6.171, 0.533], [9.207, 11.911, 1.808], [1.657, 12.028, 3.424], [11.778, 7.849, 6.229], [11.211, 8.922, 10.137], [13.124, 9.731, 8.105], [4.976, 7.769, 2.308]], "Se": [[7.871, 13.337, 12.071], [9.255, 9.129, 6.935], [6.615, 6.091, 12.769], [2.862, 5.99, 13.361], [0.059, 4.005, 13.377], [3.158, 7.562, 4.063], [10.226, 11.313, 10.309], [4.079, 9.033, 12.256], [7.552, 5.689, 6.262], [11.779, 2.567, 7.76], [9.252, 11.866, 4.355], [6.488, 10.569, 9.681], [4.773, 8.212, 7.417], [2.841, 1.362, 4.994], [1.724, 10.297, 1.441], [5.466, 2.377, 11.825], [6.368, 0.347, 4.132], [10.856, 7.782, 3.819], [12.88, 10.906, 3.841], [1.529, 2.479, 10.135], [0.113, 6.244, 5.341], [7.764, 9.722, 1.517], [1.971, 4.399, 3.137], [11.57, 4.231, 3.073], [5.719, 0.475, 8.91], [11.157, 12.321, 7.114], [9.991, 4.097, 13.057], [12.984, 8.912, 12.002], [4.922, 4.398, 8.707], [8.189, 3.21, 9.167], [1.237, 7.877, 8.733], [7.557, 2.209, 1.128]], "Si": [[6.037, 2.627, 9.621], [1.248, 5.305, 1.254], [4.6, 1.732, 3.635], [4.547, 10.742, 10.84], [5.807, 0.228, 11.177], [3.997, 9.161, 5.452], [11.441, 12.342, 4.814], [12.556, 6.297, 3.375], [11.71, 3.583, 0.881], [12.419, 0.48, 13.269], [8.909, 7.039, 7.575], [2.885, 9.302, 8.056], [0.199, 0.839, 10.949], [7.091, 5.054, 8.4], [12.32, 0.644, 6.719]]}}, "run_times": ["a learned potential's quench at 0.5 K/ps in LAMMPS, 4 melts to a run, 4 runs (399 to 401 atoms): 6,428 to 6,690 s each on 4 vCPUs (AMD EPYC).", "a learned potential's quench of 6 small cells in LAMMPS (80 atoms): 224 s on 4 vCPUs (AMD EPYC).", "r²SCAN-D3 relaxation, 6 runs (79 to 81 atoms): 133 to 427 s each on 16 vCPUs (AMD EPYC).", "r²SCAN-D3 single point, 6 runs (79 to 81 atoms): 7 to 15 s each on 16 vCPUs (AMD EPYC).", "HSE06 single point, 6 runs (79 to 81 atoms): 25 to 74 s each on 16 vCPUs (AMD EPYC, Intel Xeon)."]}